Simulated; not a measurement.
{"formula": "Mg2Ag3Au4", "space_group": "C2/m", "property": "Mössbauer parameters", "of": {"nucleus": "197Au"}, "method": {"name": "r²SCAN", "program": "dft", "known_error": "Those of linear gold(I) were 11 to 38% too small, and those of square-planar gold(III) up to 1.9 mm/s off, most of all where the measured one is near zero."}, "notes": ["Spin–orbit coupling is left out, which can move the gradients at and beside Au. In our tests it moved some heavy elements' by next to nothing, and Bi's in Bi₂Se₃ by over half.", "Where the asymmetry is near 1, the signs and Vzz's axis say little."], "structure": {"cell": {"a": 9.053, "b": 4.103, "c": 8.749, "beta": 106.52}, "sites": [["Mg", "4i", 0.3298, 0, 0.7795], ["Ag", "2a", 0, 0, 0], ["Ag", "4i", 0.3355, 0, 0.4471], ["Au", "4i", 0.0045, 0, 0.3297], ["Au", "4i", 0.3335, 0, 0.1118]], "relaxed_in": "r²SCAN", "starting_structure": "a calculated one from the Alexandria database"}, "values": {"sites": {"Au1": {"isomer_shift_mm_per_s": null, "quadrupole_splitting_mm_per_s": -0.73, "Vzz_1e21_V_per_m2": -6.16, "asymmetry": 0.87, "Vzz_axis": "at 83° to its shortest bond (to Mg)"}, "Au2": {"isomer_shift_mm_per_s": null, "quadrupole_splitting_mm_per_s": 0.93, "Vzz_1e21_V_per_m2": 8.73, "asymmetry": 0.18, "Vzz_axis": "at 46° to its shortest bond (to Mg)"}}}, "ground_state": {"method": "r²SCAN", "program": "dft", "energy_above_hull_meV_per_atom": 14, "magnetic_order": "none"}, "notes_on_the_results": {"notes": ["The parameters are for atoms at rest. Velocities are for the γ ray of 77.3 keV. The splitting has the sign of eQVzz, for the ground level's tabulated quadrupole moment Q of +547 mb (Stone, IAEA, INDC(NDS)-0833, 2021). A site's number counts its element's sites in the structure's order.", "At Au1 the isomer shift comes out as +1.89 mm/s.", "At Au2 the isomer shift comes out as +2.18 mm/s.", "By Löwdin's projections in the DFT code, Au1's d orbitals hold 9.81 electrons, and dxy + dx²−y² − (dxz + dyz)/2 − dz² is +0.01, with z along the axis of Vzz; Au2's d orbitals hold 9.80 electrons, and dxy + dx²−y² − (dxz + dyz)/2 − dz² is −0.01, with z along the axis of Vzz. These counts move charge from anions to cations, so they compare only between sites with like neighbours, and to about 0.03 electron. A positive imbalance makes Vzz more positive, but uneven p orbitals, which aren't counted, often outweigh it.", "The isomer shift is against a source in Pt, from the density at the nucleus by a straight line that is fitted to the measured shifts of 12 sites. It misses those by nearly a fifth of their range, so the shift isn't given as a value."]}, "run_times": {"this_property": ["r²SCAN single point with electric field gradients (9 atoms, 2,560 k-points): 74 s on 16 vCPUs (Intel Xeon).", "r²SCAN single point with electric field gradients on a coarser k-mesh as a check (9 atoms, 1,296 k-points): 2.9 min on 4 vCPUs (Intel Xeon).", "r²SCAN single point (9 atoms, 576 k-points): 15 s on 16 vCPUs (AMD EPYC).", "Together these used 35 vCPU-minutes."]}}